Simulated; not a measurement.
{"formula": "NaFeO2", "space_group": "P4_12_12", "property": "pair of antisites", "of": {"defect": "Fe and Na on each other's sites", "charge": 0}, "method": {"name": "r²SCAN+U (U = 2.5 eV on Fe) supercell, relaxed in a fixed cell", "program": "dft", "known_error": "It wasn't checked against measurement; in our tests larger cells changed it by up to 0.52 eV, and may change it by more where the two atoms aren't neighbours or leave their sites."}, "notes": ["Two nearby atoms of unlike elements, from among Fe and Na, were exchanged in an antiferromagnetic supercell of 64 atoms that repeats every 10.7 Å, and all atoms were relaxed in the fixed cell.", "Only the neutral defect was calculated, though in a crystal with a gap a charged one may cost less.", "The remaining notes are on the crystal's structure and ground state.", "A real form can lie above another if it is made at high pressure or temperature. DFT can also misrank two forms, as r²SCAN puts rutile above anatase, and hcp Co above bcc.", "In our tests on oxides, the gap in r²SCAN with a U missed measured ones by 0.5 eV on average, and was about as often too wide as too narrow.", "r²SCAN+U can choose the wrong magnetic order, or give one to a crystal that really has none."], "caution": "Some of these results are doubtful; see the notes after them.", "values": {"energy_to_exchange_two_nearby_atoms_eV": 2.2}, "structure": {"cell": {"a": 5.562, "c": 7.185}, "sites": [["Na", "4a", 0.198, 0.198, 0], ["Fe", "4a", 0.8141, 0.8141, 0], ["O", "8b", 0.1464, 0.7783, 0.9636]], "relaxed_in": "r²SCAN+U (U = 2.5 eV on Fe)", "starting_structure": "a calculated one from the Materials Project"}, "ground_state": {"method": "r²SCAN+U", "program": "dft", "energy_above_hull_meV_per_atom": 10, "magnetic_order": "antiferromagnetic"}, "notes_on_the_results": {"notes": ["The cheapest pair is Fe–Na (3.02 Å), whose exchange takes 2.20 eV.", "The mean distance to the atoms that were nearest to each site goes from 1.87 to 2.19 Å with Na on Fe's site (4 O, which end at 2.11 to 2.28 Å) and from 2.32 to 1.92 Å with Fe on Na's site (4 O). The distances that shorten by 0.4 Å or more, to under 3.6 Å, are 2 Fe–O from 2.37 to 1.85 Å, 4 O–O from 3.77 to 3.08 Å and 3 O–O from 4.12 to 3.55 Å.", "The exchanged atoms' moments: Fe +3.7 μB, against +3.7 on its own site. Each is counted in a sphere whose size follows the atom's shortest bond, so part of a change can come from that. The crystal's gap in r²SCAN+U is 3.53 eV, and the swap leaves 4.0 electrons in it, about 0.5 eV above the valence band (from 0.3 to 0.8 eV in this cell), and 4.0 empty states in it, about 3.0 eV above the valence band. Further empty levels lie down to about 0.3 eV under the conduction band, and further filled levels lie up to about 0.3 eV above the valence band.", "With a U, electrons can settle in several states. Those beside the swap weren't fully searched, and no start moved an electron between atoms, so a lower state may have been missed.", "One Na lies 6.0 Å away, about as far as the supercell reaches, yet its bond to one O, which is 4.2 Å from the defect, goes from 2.37 to 2.48 Å. So the distortion may be that of the defect and its copies together, and a lone one's may differ. A learned potential (PET-OMat) gave DFT its first guesses, and found no other low minimum by pushing the atoms around this pair, leaving aside any in which it goes back. Also relaxed: Fe–Na (3.32 Å) from a pushed guess, 0.19 eV higher; Fe–Na (3.43 Å), 0.84 eV higher; Fe–Na (3.32 Å) from its first guess, 0.89 eV higher.", "The remaining notes are on the crystal's structure and ground state.", "The crystal lies 10 meV per atom above another structure of this formula, one from the Materials Project in space group R-3m."]}, "run_times": {"this_property": ["The learned potential PET-OMat, relaxations of a supercell with an antisite pair (64 atoms, 3 defect positions): 91 s on 16 vCPUs (AMD EPYC).", "r²SCAN+U relaxation in a fixed cell, 5 runs (64 atoms, 2×2×2 k-mesh, spin-polarised): from 33 s (5 steps) to 67 s (6 steps) on 16 vCPUs (AMD EPYC), summing to 4.0 min.", "r²SCAN+U single point, 5 runs (64 atoms, spin-polarised): from 14 s (2×2×2 k-mesh) to 42 s (16 k-points) on 16 vCPUs (AMD EPYC), summing to 2.3 min.", "r²SCAN+U single point, 2 runs (16 atoms, spin-polarised): 13 s (32 k-points) and 20 s (64 k-points) on 4 vCPUs (AMD EPYC).", "Together these used 2.1 vCPU-hours.", "Its runs, timed or not, include those on the perfect crystal."]}}